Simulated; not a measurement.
{"formula": "C3H6BiI2NS2", "space_group": "C2/c", "property": "orbital make-up of the electronic states", "method": {"name": "r²SCAN+rVV10, with Löwdin's projections of the states", "program": "our DFT code", "known_error": "In our tests on 61 crystals, our DFT code and VASP agreed within 0.05 eV on a centre and 1 point on a share nine times in ten, but another choice of orbitals often changes a share by 10 to 60% of itself, and typically moves a centre by 0.1 eV, or by 0.3 for an early metal's d and 0.7 for a metal's p."}, "notes": ["Our DFT code projects the states on free atoms' orbitals, made orthogonal by Löwdin's method, and our own script averages over energy, so counts and shares are approximate.", "A shell's centre is the mean energy of the middle 80% of its filled states, over all its element's atoms, and its marks are the means around their 10% and 90% points. Its count includes its share of the bonds, so a formally empty shell has one too.", "What a shell has below the lowest energy that is counted, as in the 2s bands of N, O and F, is left out, so its count can be short.", "Energies are from the valence-band top, and states are counted down to −12 eV, or −17 for Bi 6s. A shell may have gaps between its marks, so its centre is a mean and needn't be a level. Weight in a distant band can pull a mark far out, and the centre too.", "The shares of the highest filled and the lowest empty state are means over any states that are degenerate with them. Those within 0.3 eV can differ, since a flatter band nearby can outweigh that state.", "The rest of the states lies in shells that aren't named, such as most elements' outer s, or in no orbital, as between the atoms.", "These states are calculated without spin–orbit coupling, which would split Bi 6p and I 5p.", "The remaining notes are on the crystal's structure and ground state.", "Without spin–orbit coupling, the gap in r²SCAN+rVV10 of a compound of Pb, Bi or Po can be far wider than the real one, as it is in PbTe and Bi₂Te₃.", "With spin–orbit coupling a gap in r²SCAN+rVV10 is usually too narrow, so it needn't be nearer the real one than the gap without."], "caution": "The crystal's structure or ground state is in some doubt; see the notes after the results.", "values": {"filled_shells": {"N 2p": {"electrons_per_atom": 2.8, "centre_eV": -5.06, "lower_mark_eV": -8.1, "upper_mark_eV": -0.5}, "H 1s": {"electrons_per_atom": 0.6, "centre_eV": -5.22, "lower_mark_eV": -8.1, "upper_mark_eV": -3.1}, "Bi 6s": {"electrons_per_atom": 2.0, "centre_eV": -9.66, "lower_mark_eV": -12.4, "upper_mark_eV": -3.7}, "Bi 6p": {"electrons_per_atom": 2.1, "centre_eV": -2.83, "lower_mark_eV": -7.5, "upper_mark_eV": -1.7}, "C 2p": {"electrons_per_atom": 2.7, "centre_eV": -5.19, "lower_mark_eV": -7.7, "upper_mark_eV": -3.4}, "S 3p": {"electrons_per_atom": 4.2, "centre_eV": -1.97, "lower_mark_eV": -5.7, "upper_mark_eV": -0.3}, "I 5p": {"electrons_per_atom": 5.3, "centre_eV": -1.01, "lower_mark_eV": -2.7, "upper_mark_eV": -0.2}}, "shares_within_0.3_eV_of_the_valence_band_top_percent": {"I 5p": 63, "S 3p": 27, "N 2p": 4, "Bi 6s": 2, "C 2p": 1, "H 1s": 1, "Bi 6p": 1, "the rest": 1}, "shares_within_0.3_eV_of_the_conduction_band_bottom_percent": {"Bi 6p": 50, "I 5p": 23, "C 2p": 9, "N 2p": 5, "S 3p": 2, "H 1s": 2, "the rest": 9}, "shares_of_the_highest_filled_state_percent": {"I 5p": 70, "S 3p": 21, "Bi 6s": 5, "N 2p": 2, "C 2p": 1, "H 1s": 1, "the rest": 1}, "shares_of_the_lowest_empty_state_percent": {"Bi 6p": 53, "I 5p": 23, "C 2p": 8, "N 2p": 4, "S 3p": 2, "H 1s": 2, "the rest": 9}}, "structure": {"cell": {"a": 23.855, "b": 11.144, "c": 8.033, "beta": 92.84}, "sites": [["N", "8f", 0.1586, 0.0087, 0.2661], ["H", "8f", 0.096, 0.1241, 0.7773], ["H", "8f", 0.1086, 0.0716, 0.5738], ["H", "8f", 0.1581, 0.1673, 0.6802], ["H", "8f", 0.224, 0.0583, 0.4372], ["H", "8f", 0.1995, 0.0927, 0.9527], ["H", "8f", 0.2421, -0.0507, 0.288], ["Bi", "8f", 0.0904, 0.375, 0.187], ["C", "8f", 0.1283, 0.0945, 0.6946], ["C", "8f", 0.1399, 0.1195, 0.2406], ["C", "8f", 0.2091, 0.02, 0.8675], ["S", "8f", 0.0769, 0.1418, 0.1297], ["S", "8f", 0.1764, 0.2438, 0.3164], ["I", "8f", 0.0331, 0.3357, 0.5218], ["I", "8f", 0.1623, 0.4111, 0.8813]], "relaxed_in": "r²SCAN+rVV10", "starting_structure": "a measured one from the Crystallography Open Database"}, "ground_state": {"method": "r²SCAN+rVV10", "program": "our DFT code", "energy_above_hull_meV_per_atom": 146, "magnetic_order": "none"}, "notes_on_the_results": {"notes": ["The remaining notes are on the crystal's structure and ground state.", "The ground state's band edges weren't searched for again with spin–orbit coupling, so its gap with that may be too wide."]}, "run_times": {"this_property": ["Our DFT code, r²SCAN+rVV10 single point with density of states (60 atoms, 3×3×3 k-mesh, 252-point k-mesh for the density of states): 4.3 min on 16 vCPUs (AMD EPYC)."]}}